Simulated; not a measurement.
{"formula": "Cu2Al2TeS3", "space_group": "C2", "property": "lattice thermal conductivity", "of": {"temperature_K": 600}, "method": {"name": "the phonons' Boltzmann equation with three-phonon, four-phonon and isotope scattering, and wave-like tunnelling between branches, on forces from r²SCAN", "program": "The DFT code, phono3py 4.13 and FourPhonon 1.3, with our own scripts for the force constants", "known_error": "In our test of r²SCAN near 300 K on 7 crystals with such strongly damped phonons, it was typically a factor of 1.4 from the measured value, and mostly too low."}, "notes": ["Te and S are ordered here on sites with like surroundings, over which a real sample may mix them at random. The conductivity is the ordered model's. Scattering by disorder is left out, so the disordered alloy's may be several times lower, above all where it mixes unlike masses.", "The conductivity is a mean over directions, for the perfect lattice as it is at 0 K, whether or not that survives to this temperature.", "The force constants were fitted to the forces in 178 randomly displaced supercells, with Born charges found by perturbation theory with r²SCAN.", "The strongest bonds set the cubic forces' share, which says little of a loosely held atom.", "The carriers' medians are weighted by the heat that each mode carries, and that of the free path needn't be the product of the other two. These medians follow whichever modes still carry the heat, so more scattering can raise them.", "Branches are counted from the lowest at each wavevector.", "The phonons' mesh has 1,210 wavevectors, and a listed mode's share of the heat is that of all its equivalent wavevectors together. The modes nearest Γ also stand for the longer waves that the mesh misses, so their shares, and those of the lowest frequencies, depend on the mesh. The four-phonon rates are sampled at random, so the lifetime and share of a mode that is scattered mostly that way can be far off.", "Tunnelling between branches is in the conductivity, and is left out of the shares of the heat and of the medians.", "The grains' walls are taken to scatter every phonon. The values by axis within one grain have the bulk crystal's tunnelling.", "Wavevectors q are in the reciprocal axes of the conventional cell.", "The values leave out spin–orbit coupling.", "The remaining notes are on the crystal's structure and ground state.", "r²SCAN puts Cu's and Ag's filled d levels too high, so such a compound's gap is typically 0.6 to 1.1 eV too narrow, and can close."], "caution": "Some of these results are doubtful; see the notes after them.", "values": {"conductivity_W_per_m_K": 2.6, "conductivity_by_axis_W_per_m_K": {"a": 2.9, "b": 2.3, "c": 2.7}, "isotopically_pure_conductivity_W_per_m_K": 2.6, "conductivity_in_100_nm_grains_W_per_m_K": 1.5, "conductivity_by_axis_within_one_100_nm_grain_W_per_m_K": {"a": 1.6, "b": 1.4, "c": 1.5}, "frequency_below_which_heat_is_carried_in_100_nm_grains_cm-1": {"50%": 44, "90%": 82}, "percent_of_heat_by_the_lowest_three_branches_in_100_nm_grains": 89, "lattice_thermal_diffusivity_mm2_per_s": 1.3, "isochoric_heat_capacity_MJ_per_m3_K": 1.97, "heat_carriers": {"median_free_path_nm": 71, "median_speed_km_per_s": 2.8, "median_lifetime_ps": 24, "percent_of_heat_capacity_that_carries_half_the_heat": 0.26}, "frequency_below_which_heat_is_carried_cm-1": {"50%": 33, "90%": 60}, "percent_of_heat_by_frequency_cm-1": {"0 to 20": 17, "20 to 30": 21, "30 to 40": 24, "40 to 50": 19, "50 to 60": 9, "60 to 70": 4, "70 to 80": 1, "80 to 90": 1, "over 90": 5}, "percent_of_heat_by_branch": {"1": 43, "2": 32, "3": 19, "4": 0, "5": 1, "6": 0, "7 to 24": 5}, "modes_that_carry_the_most_heat": [{"branch": 1, "at": "q = (0, 0, 1/11)", "equivalent_wavevectors": 2, "frequency_cm-1": 16, "speed_km_per_s": 3.4, "lifetime_ps": 120, "percent_of_heat": 4.3}, {"branch": 3, "at": "q = (0, 1/11, 0)", "equivalent_wavevectors": 2, "frequency_cm-1": 28, "speed_km_per_s": 5.0, "lifetime_ps": 43, "percent_of_heat": 3.2}, {"branch": 1, "at": "q = (1/5, 0, −1/11)", "equivalent_wavevectors": 2, "frequency_cm-1": 16, "speed_km_per_s": 3.0, "lifetime_ps": 100, "percent_of_heat": 3.0}, {"branch": 3, "at": "q = (1/5, 0, 0)", "equivalent_wavevectors": 2, "frequency_cm-1": 31, "speed_km_per_s": 4.8, "lifetime_ps": 39, "percent_of_heat": 2.8}, {"branch": 2, "at": "q = (1/5, 1/11, −1/11)", "equivalent_wavevectors": 4, "frequency_cm-1": 25, "speed_km_per_s": 3.2, "lifetime_ps": 51, "percent_of_heat": 2.8}, {"branch": 2, "at": "q = (1/5, 0, 0)", "equivalent_wavevectors": 2, "frequency_cm-1": 21, "speed_km_per_s": 3.2, "lifetime_ps": 75, "percent_of_heat": 2.5}, {"branch": 1, "at": "q = (1/5, 1/11, 0)", "equivalent_wavevectors": 4, "frequency_cm-1": 18, "speed_km_per_s": 2.2, "lifetime_ps": 93, "percent_of_heat": 2.5}, {"branch": 2, "at": "q = (0, 1/11, 1/11)", "equivalent_wavevectors": 4, "frequency_cm-1": 25, "speed_km_per_s": 3.4, "lifetime_ps": 40, "percent_of_heat": 2.4}], "heat_capacity_weighted_anharmonic_linewidth_percent_of_frequency": 7.3, "cubic_forces_at_classical_thermal_displacements_percent_of_harmonic": 29, "four_phonon_percent_of_heat_carrying_phonons_scattering": 22, "tunnelling_percent_of_conductivity": 7}, "structure": {"cell": {"a": 12.073, "b": 5.477, "c": 5.485, "beta": 116.09}, "sites": [["Cu", "4c", 0.1373, 0, 0.8612], ["Al", "4c", 0.1321, 0.5441, 0.4006], ["Te", "2a", 0, 0.2658, 0], ["S", "2b", 0, 0.7727, 0.5], ["S", "4c", 0.25, 0.2785, 0.7402]], "relaxed_in": "r²SCAN", "starting_structure": "a calculated one from the Open Quantum Materials Database"}, "ground_state": {"method": "r²SCAN", "program": "dft", "energy_above_hull_meV_per_atom": 46, "magnetic_order": "none"}, "notes_on_the_results": {"notes": ["The conductivity would be 28% higher without four-phonon scattering, and unchanged in the relaxation-time approximation.", "Our own correction for the longest sound waves, which phono3py's mesh samples poorly, gives 18% of the conductivity.", "Tunnelling isn't calculated again for the mean values without four-phonon scattering, with one isotope of each element and in grains, but is held at 0.19 W/(m K).", "By the fitted force constants, the lowest optical mode at Γ is 73 cm⁻¹, with 69% of its kinetic energy on Cu, 14% on Te and 13% on S; and the lowest mode of the waves that double the cell, at q = (1/2, 1/2, 1/2), is 58 cm⁻¹, with 48% of its kinetic energy on Te and 46% on Cu.", "At 600 K its phonons are strongly damped. Heat then also shifts their frequencies, which is left out, and can change the value by a third or more.", "A separate calculation of its harmonic spectrum, by frozen waves, found no imaginary mode at its own wavevectors."]}, "run_times": {"this_property": ["Drawing of randomly displaced supercells: 1 s on 4 vCPUs (AMD EPYC).", "r²SCAN single point, 76 runs: from 8 s (40 atoms, 9 k-points) to 24 s (40 atoms, 24 k-points) on 16 vCPUs, summing to 15 min.", "r²SCAN single point, 106 runs: from 12 s (24 atoms, 9 k-points) to 32 s (40 atoms, 2×2×2 k-mesh) on 4 vCPUs (AMD EPYC), summing to 36 min.", "r²SCAN DFPT permittivity and Born charges with their ground state (8 atoms, 96 k-points, further k-points of its own for the field's response): 50 s on 16 vCPUs (AMD EPYC).", "phono3py and FourPhonon, phonon Boltzmann transport with three-phonon scattering and randomly sampled four-phonon processes, after a fit of force constants to given forces (8 atoms, 1,210 three-phonon q-points): 4.8 min on 16 vCPUs (AMD EPYC).", "Together these used 7.9 vCPU-hours."]}}